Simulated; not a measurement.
{"formula": "NaRhZrO4", "space_group": "Imma", "property": "point defect", "of": {"defect": "Na vacancy"}, "method": {"name": "r²SCAN supercell at one k-point, searched from several starting structures in PBEsol, corrected for its size, and set against HSE06's band edges", "program": "VASP 6.6.1, with our DFT code for the band edges and the permittivity, and pydefect 0.10.1 for the correction", "known_error": "This sort of defect wasn't checked systematically, but donors' levels deeper than 0.1 eV were 0.4 eV from measured ones on average, and anion vacancies' 0.6 eV, and localised holes were up to 0.8 eV too deep; formation energies were 0.5 eV off for Schottky and Frenkel pairs, nearly all in halides, and a like calculation of neutral oxygen vacancies was 0.8 eV off."}, "notes": ["Charges from +1 to −1 were calculated, in a supercell of 84 atoms whose images lie 10.7 Å apart. There, at one mean-value k-point, away from Γ, VASP relaxed six defect structures with PBEsol, and then, with r²SCAN, the best at each charge that the defect held. A relaxation stops, often at its first step in the second functional, once it is predicted to gain under 4 meV more in the first or 8 meV in the second, and that gain is counted. One that runs out of steps may have up to 50 meV left. The size correction (after Kumagai and Oba) uses a static permittivity of 17 to 20 by axis.", "In such a compound of Rh, HSE06's gap may be too wide as well as too narrow, and the levels' depths err with it. The edges' error also passes into the formation energies of charged states, and of those with a shallow or localised carrier.", "The remaining notes are on the crystal's structure and ground state.", "In our tests on compounds of Rh, Ir, Pd, Pt or Au with oxygen or a halogen, the gap in r²SCAN was typically 30 to 50% narrower than HSE06's, which may itself be too wide."], "caution": "Some of these results are doubtful; see the notes after them.", "structure": {"cell": {"a": 6.469, "b": 6.528, "c": 8.451}, "sites": [["Na", "4e", 0, 0.25, 0.6178], ["Rh", "4c", 0.25, 0.25, 0.25], ["Zr", "4a", 0, 0, 0], ["O", "8h", 0, 0.0485, 0.2469], ["O", "8i", 0.2067, 0.25, 0.0043]], "relaxed_in": "r²SCAN", "starting_structure": "a calculated one from the Alexandria database"}, "values": {"host_band_gap_eV": 3.08, "stable_charges": [0, -1], "further_charges_may_be_stable": true, "transition_levels": [{"charges": "0/-1", "above_valence_band_eV": 0.47, "below_conduction_band_eV": 2.61, "kind": "hole localised at the defect"}], "formation_energy_with_fermi_level_at_valence_band_top_eV": {"0": 1.78, "-1": 2.25}, "formation_energy_with_fermi_level_in_mid_gap_eV": 0.71, "growth_for_these_energies": {"favours_the_defect": "most", "chemical_potentials_from_elements_at_0_K_eV": {"Na": -2.35}, "in_equilibrium_with": ["the phases into which the crystal would decompose, in its place", "solid NaRhO₂ from the Materials Project", "solid NaRh₂O₄ from the Materials Project"]}, "opposite_growth": {"chemical_potentials_from_elements_at_0_K_eV": {"Na": -1.95}, "in_equilibrium_with": ["the phases into which the crystal would decompose, in its place", "elemental Rh", "solid ZrO₂ from the Materials Project", "solid NaRhO₂ from the Materials Project", "solid Na₂ZrO₃ from the Materials Project"], "adds_to_formation_energy_eV": 0.4}, "unpaired_electrons": {"0": 1, "-1": 0}, "capture_of_a_carrier": {"charge_before": 0, "captures": "electron", "zero_phonon_line_eV": 2.61, "relaxation_energy_eV": 0.57, "mean_phonon_energy_meV": 59, "huang_rhys_factor": 9.6, "classical_barrier_to_nonradiative_capture_eV": 1.82, "emission_peak_if_radiative_eV": 2.04, "emission_width_at_300_K_eV": 0.48}}, "ground_state": {"method": "r²SCAN", "program": "our DFT code", "energy_above_hull_meV_per_atom": 107, "magnetic_order": "none"}, "notes_on_the_results": {"notes": ["Aligned by the mean electrostatic potential, HSE06's valence-band top lies 1.02 eV below r²SCAN's, and its conduction-band bottom 0.56 eV above r²SCAN's, whose gap is 1.50 eV with the supercell's settings. Unless it is said below, a deep level stays put while those edges move, so its depth changes by that edge's shift.", "At the level (0/−1) the hole is localised on and around one Rh (one with 6 O neighbours). Its energy is taken from the orbital that it empties, in the distorted cell with that orbital filled, since r²SCAN would spread it out, and moves with the valence-band top from r²SCAN to HSE06. It isn't known whether the defect can turn positive, since no starting structure put a second hole into the first one's distortion.", "At a charge of −1, its 4 nearest O (at first 2.16 to 2.26 Å away) move by under 0.05 Å on average. At a charge of 0 the defect has the localised hole. 37% of its orbital is on one Rh, with 25% on another Rh and 16% on one O nearby. The first Rh's 6 bonds to O, of 2.06 to 2.10 Å, shorten by between 0.00 and 0.08 Å.", "These energies put the crystal 107 meV per atom above its competing phases of other formulas, so it is taken as level with them, which narrows the chemical potentials' range or fixes them.", "At a charge of 0 the defect can capture an electron from the conduction-band bottom, which frees 2.61 eV. The atoms then move, by 1.9 amu^½ Å in mass-weighted distance, and give 0.57 eV to phonons, so the emission peaks at 2.04 eV. Of that relaxation, 0.24 eV is the correction for the cell's size, mostly for the ions' polarisation beyond it. The motion and its forces are only those within the cell. By the forces that set off that motion, the phonons' mean energy is 59 meV, and so the Huang–Rhys factor is 9.6. That makes the band 0.43 eV wide at half its height in the cold, and 0.48 eV at 300 K. The two states' parabolas cross 1.8 eV up, which is the classical barrier to capture without light. Any error in HSE06's gap passes into these energies. Stiff modes rule the phonons' mean energy, so the Huang–Rhys factor is a lower bound. The electron is taken from its band's edge, though by this method it first traps itself in this crystal, by at least 0.78 eV, which would lower the zero-phonon line by as much. In our tests in GaN, this method's emission peaks were 0.15 to 0.9 eV too low.", "With the Fermi level at the conduction-band bottom, Rh on Na's site and a distant vacancy of Rh together cost 3.5 eV less, so there this vacancy may turn into such a pair. By this method a hole also traps itself in the perfect crystal, by 0.28 eV, so no more than the rest of its depth binds it to the defect.", "O₂ is taken as no richer than at 1000 K and 1 bar, and all else is at 0 K. With the Fermi level less than 0.83 eV below the conduction-band bottom its energy is below zero, so it would form until it had pushed the Fermi level back. No growth is in equilibrium with so unstable a crystal. Its own atoms' chemical potentials are on average 0.11 eV higher than those that are used, and one element's may be many times that, which would shift the formation energies, but not the levels."]}, "run_times": {"this_property": ["Our DFT code, r²SCAN single point (14 atoms, 4×4×4 k-mesh): 6 s on 4 vCPUs (Intel Xeon).", "Our DFT code, HSE06 single point with band energies (14 atoms, 4×4×4 k-mesh, bands at 4 k-points): 80 s on 16 vCPUs (Intel Xeon).", "Our DFT code, r²SCAN single point with band energies (14 atoms, 5×5×5 k-mesh, bands at 4 k-points): 10 s on 4 vCPUs (Intel Xeon).", "Our DFT code, r²SCAN DFPT Γ-point phonons, permittivity and Born charges with their ground state (14 atoms, 96 k-points, further k-points of its own for the field's response): 65 s on 16 vCPUs (Intel Xeon).", "pydefect, finite-size charge corrections, 11 runs: 2 to 5 s each on 4 vCPUs (AMD EPYC), summing to 35 s.", "Its runs, timed or not, include those on the perfect crystal, and any on an element, but not those behind its hull of competing phases."]}}